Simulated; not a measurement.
{"formula": "LaFe2As2", "space_group": "I4/mmm", "property": "relaxed structure and formation energy", "method": {"name": "r²SCAN", "program": "dft", "known_error": "On magnetic metals in our tests, it missed measured formation enthalpies by 0.08 eV per atom and volumes by 2% on average. Its competing phases and elements may have used any of our builds. Put on one zero, their energies agreed within 0.13 meV per atom in nine of ten, but about one magnetic run in fifty ended in another state."}, "notes": ["A learned potential took the relaxation's first steps, and DFT finished it. No distortion of lower symmetry was looked for, except any that an order of spins or orbitals brings, so the crystal may be unstable against one.", "The hull is built from a list of measured and predicted phases of these elements, in the same method. Most of those were relaxed by a learned potential and then loosely by DFT, which in a few left the potential's cell as it was.", "In our tests the cohesive energies of 22 transition metals missed by 0.4 eV per atom on average, and a compound carries its elements' errors in proportion.", "The states at the Fermi level are averaged over about 0.1 eV.", "r²SCAN puts the magnetic metals Cr, Fe and Co too low in energy beside many of their compounds, so one that has been made can seem unstable, most of all where that element is among its competing phases. In our tests, the formation energies of CoSb, Co₂P, Zr₂Co, HfCo₂, FeGe, FeSi and Cr₃Si lay about 0.1 to 0.2 eV per atom above measured ones, but those of Pt's alloys with Cr or Fe (CrPt₃, FePt, FePt₃ and Fe₃Pt) lay about as far below.", "In square sheets of Fe in tetrahedra, r²SCAN gives moments that are too large, and often a gap. Real crystals with such sheets are mostly metals, with smaller moments or, as in FeSe and LiFeAs, no magnetic order.", "r²SCAN can give a metal moments that are too large, or that the real one lacks, and can choose the wrong order."], "caution": "Some of these results are doubtful; see the notes after them.", "values": {"formation_energy_eV_per_atom": -0.724, "energy_above_hull_meV_per_atom": 57, "cohesive_energy_eV_per_atom": 4.52, "band_gap_eV": 0.0, "states_at_fermi_level_per_eV_per_atom": 0.33, "unenhanced_sommerfeld_coefficient_mJ_per_K2_per_mol_of_atoms": 0.78, "density_g_per_cm3": 7.03, "volume_Å3_per_atom": 18.91, "magnetic_order": "antiferromagnetic", "kind_of_order_is_decided_in_this_method": true, "net_moment_μB_per_formula_unit": 0.0, "dimensions_of_bonding": 3, "is_polar": false, "nearest_neighbours_Å": {"Fe–As": 2.42, "La–As": 3.23}, "neighbours": {"La": "8 As at 3.23 Å, 8 Fe at 3.64 Å and 4 La at 3.92 Å [LaAs₈ cube]", "Fe": "4 As at 2.42 Å, 4 Fe at 2.77 Å and 4 La at 3.64 Å [FeAs₄ tetrahedron]", "As": "4 Fe at 2.42 Å and 4 La at 3.23 Å"}, "lowest_mixture_of_other_formulas": [{"formula": "LaAs", "space_group": "Fm-3m", "share_of_atoms": 0.4, "formation_energy_eV_per_atom": -1.838, "structure_is_from": "the Materials Project"}, {"formula": "FeAs", "space_group": "Pnma", "share_of_atoms": 0.369, "formation_energy_eV_per_atom": -0.105, "structure_is_from": "the Materials Project"}, {"formula": "Fe14As", "space_group": "P-1", "share_of_atoms": 0.231, "formation_energy_eV_per_atom": -0.029, "structure_is_from": "our own calculations"}], "energy_above_that_mixture_meV_per_atom": 57}, "measured": ["Measured: band gap 0 eV (ThCr2Si2 type, a metal, no gap)."], "structure": {"cell": {"a": 3.924, "c": 12.284}, "sites": [["La", "2a", 0, 0, 0], ["Fe", "4d", 0, 0.5, 0.25], ["As", "4e", 0, 0, 0.3654]], "relaxed_in": "r²SCAN", "before_relaxation": {"source": "a calculated one from the Alexandria database", "space_group": "I4/mmm", "cell": {"a": 3.992, "c": 10.944}, "sites": [["La", "2a", 0, 0, 0], ["Fe", "4d", 0, 0.5, 0.25], ["As", "4e", 0, 0, 0.3576]]}}, "notes_on_the_results": {"notes": ["Through its 8 As, La shares faces with 4 La, edges with 4 La and 8 Fe, and corners with 16 Fe. Through its 4 As, Fe shares edges with 4 La and 4 Fe, and corners with 8 La and 4 Fe (Fe–As–Fe 108°).", "The formation energy is relative to double hcp La, ferromagnetic bcc Fe and black As (not its usual form).", "Learned potentials relaxed some other structures of this formula and put them higher, and DFT didn't calculate them. The nearest is in space group P4/nmm, and is estimated to lie about 160 meV per atom higher.", "The relaxed crystal is itself among the listed phases, one built by analogy.", "In its magnetic order, a distortion strains the crystal by up to 1.8%, which is averaged out in the structure that is given."]}, "run_times": {"relaxation_and_ground_state": ["The learned potential PET-OMat, first guess at the structure, which DFT may not use (5 atoms): 6 s on 4 vCPUs (AMD EPYC).", "r²SCAN single point, 19 runs: from 3 s (5 atoms, 400 k-points, light settings) to 16 s (10 atoms, 196 k-points, spin-polarised, light settings) on 4 vCPUs, summing to 2.9 min.", "r²SCAN single point, 6 runs (spin-polarised): from 8 s (20 atoms, 128 k-points, light settings) to 73 s (10 atoms, 512 k-points) on 16 vCPUs, summing to 2.3 min.", "r²SCAN relaxation, 4 runs (5 atoms): from 6 s (512 k-points, 4 steps) to 37 s (512 k-points, spin-polarised, 10 steps) on 4 vCPUs, summing to 71 s.", "r²SCAN relaxation, 2 runs (10 atoms, 200 k-points, spin-polarised, 6 steps): 10 to 16 s each on 16 vCPUs (Intel Xeon).", "r²SCAN single point with band energies (10 atoms, 512 k-points, bands at 211 k-points, spin-polarised): 40 s on 16 vCPUs (Intel Xeon).", "Together these used 71 vCPU-minutes."]}}